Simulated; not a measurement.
{"formula": "Sr3Th2UN6", "space_group": "C2/m", "property": "orbital make-up of the electronic states", "method": {"name": "r²SCAN, with Löwdin's projections of the states", "program": "our DFT code", "known_error": "In our tests on 61 crystals, our DFT code and VASP agreed within 0.05 eV on a centre and 1 point on a share nine times in ten, but another choice of orbitals often changes a share by 10 to 60% of itself, and typically moves a centre by 0.1 eV, or by 0.3 for an early metal's d and 0.7 for a metal's p."}, "notes": ["Our DFT code projects the states on free atoms' orbitals, made orthogonal by Löwdin's method, and our own script averages over energy, so counts and shares are approximate.", "A shell's centre is the mean energy of the middle 80% of its filled states, over all its element's atoms, and its marks are the means around their 10% and 90% points. Its count includes its share of the bonds, so a formally empty shell has one too.", "What a shell has below the lowest energy that is counted, as in the 2s bands of N, O and F, is left out, so its count can be short.", "Energies are from the Fermi level, and states are counted down to −12 eV. A shell may have gaps between its marks, so its centre is a mean and needn't be a level. Weight in a distant band can pull a mark far out, and the centre too.", "In reality the 5f states of U are much changed by spin–orbit coupling and by correlation, which are left out, so their figures are only a rough guide.", "Densities of states are of both spins, and are converged to about 5%, except beside narrow peaks and in dips. Those at the Fermi level are averaged over about 0.1 eV, so beside a steep edge they take in its tail.", "The rest of the states lies in shells that aren't named, such as most elements' outer s, or in no orbital, as between the atoms. Most metals' empty p shells aren't projected on, so their neighbours' counts and shares take in part of that weight.", "The empty d shell of Sr is projected on for the shares, and not for the counts.", "The d shells of Sr, Th and U are wide enough to take in part of the neighbours' states, so their weight in the filled states and at the Fermi level can be too high.", "The f shell of Th is empty in the free atom, so its count is mixed in from other states, and its weight in the filled states and at the Fermi level depends much on the projection.", "These states are calculated without spin–orbit coupling, which would split Th 5f and Th 6d.", "The remaining notes are on the crystal's structure and ground state.", "A partly filled 5f shell has several states in r²SCAN, and a calculation can end in one that is up to 0.1 eV per atom above the lowest, with another gap and another ranking of the magnetic orders. In our tests, r²SCAN's volumes for metals with moments on uranium ran from 4% too small to 7% too large. In our tests against measurement, r²SCAN bound U₂N₃ too strongly, by 0.12 to 0.15 eV per atom, though it had UN's formation energy right.", "r²SCAN can give a metal moments that are too large, or that the real one lacks, and can choose the wrong order."], "caution": "The crystal's structure or ground state is in some doubt; see the notes after the results.", "values": {"filled_shells": {"Th 6d": {"electrons_per_atom": 1.8, "centre_eV": -3.63, "lower_mark_eV": -4.8, "upper_mark_eV": -1.3}, "Th 5f": {"electrons_per_atom": 0.6, "centre_eV": -3.0, "lower_mark_eV": -4.3, "upper_mark_eV": -2.2}, "U 6d": {"electrons_per_atom": 1.9, "centre_eV": -3.95, "lower_mark_eV": -4.9, "upper_mark_eV": -2.5}, "U 5f": {"electrons_per_atom": 2.6, "centre_eV": -2.19, "lower_mark_eV": -3.7, "upper_mark_eV": -0.9}, "N 2p": {"electrons_per_atom": 4.1, "centre_eV": -3.37, "lower_mark_eV": -4.6, "upper_mark_eV": -2.4}}, "states_at_the_fermi_level_per_eV_per_atom": 0.28, "mean_states_per_eV_per_atom_in_ranges_from_the_fermi_level": {"−1.5 to 0 eV": 0.11, "−0.3 to 0 eV": 0.19, "0 to 0.3 eV": 0.47, "0 to 1.5 eV": 0.86}, "shares_at_the_fermi_level_percent": {"Sr 4d": 40, "Th 6d": 24, "U 5f": 22, "N 2p": 4, "U 6d": 4, "Th 5f": 4, "the rest": 3}, "states_at_the_fermi_level_per_eV_per_atom_of_its_element": {"Sr 4d": 0.44, "Th 6d": 0.4, "Th 5f": 0.059, "U 6d": 0.12, "U 5f": 0.74, "N 2p": 0.023}}, "structure": {"cell": {"a": 6.347, "b": 10.993, "c": 6.379, "beta": 109.38}, "sites": [["Sr", "2a", 0, 0, 0], ["Sr", "4g", 0, 0.3353, 0], ["Th", "4h", 0, 0.1668, 0.5], ["U", "2d", 0, 0.5, 0.5], ["N", "4i", 0.2545, 0, 0.7021], ["N", "8j", 0.2239, 0.3437, 0.7025]], "relaxed_in": "r²SCAN", "starting_structure": "a calculated one from the Alexandria database"}, "ground_state": {"method": "r²SCAN", "program": "our DFT code", "energy_above_hull_meV_per_atom": 0, "magnetic_order": "antiferromagnetic", "kind_of_order_is_decided_in_this_method": false}, "notes_on_the_results": {"notes": ["Within 1.5 eV of the Fermi level the density of states, per eV and atom and averaged over about 0.1 eV, is highest (1.59) at +0.95 eV. It stays above half of that from +0.73 to +1.28 eV. Unaveraged, it is under 0.002, as in a gap or a very light band, from about −1.88 to −1.13 eV.", "The remaining notes are on the crystal's structure and ground state.", "The ground state's moments on uranium are the spins alone, without the orbital moments that spin–orbit coupling brings. The real moments on uranium, and their order, may be quite different, and in many such metals they vanish.", "The magnetic order is undecided, since the lowest states are too close to rank with confidence.", "The ground state's Fermi level lies about 0.6 eV above a gap of about 0.4 eV, with 2 electrons between them for every 24 atoms. DFT can miss strong correlation in the 5f bands of uranium, so the real states at the Fermi level may be quite different."]}, "run_times": {"this_property": ["Our DFT code, r²SCAN single point with density of states, 2 runs (24 atoms, 147 k-points, 864-point k-mesh for the density of states, spin-polarised): 3.5 to 3.9 min each on 16 vCPUs (AMD EPYC).", "Of these, the runs added for the analysis of the shells (methods run: r²SCAN) used 57 vCPU-minutes.", "Of these, the runs added for the analysis of the Fermi level (methods run: r²SCAN) used 63 vCPU-minutes.", "A calculation may also rest on runs that weren't added for it."]}}